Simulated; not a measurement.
{"formula": "LiLuSe2", "space_group": "R-3m", "property": "refractive index and optical absorption", "method": {"name": "r²SCAN by independent particles, moved to HSE06's gap, without excitons, local fields, phonons or spin–orbit coupling", "program": "dft", "known_error": "In our tests on 54 crystals with direct gaps over 1.2 eV, it missed the refractive index measured below the gap by 3% on average, while Abbe numbers were about a quarter too high, and absorption near the edge was often only half the measured."}, "notes": ["The onsets share the error of HSE06's gap. In our tests on 150 semiconductors to which it gave 1 to 4 eV, HSE06 missed the measured gap by 0.3 eV on average, and was up to about 1 eV too narrow in ionic ones.", "Coordinates of k are in the reciprocal axes of the conventional cell.", "The remaining notes are on the crystal's structure and ground state.", "The gap in r²SCAN is typically 20 to 30% too narrow, by our tests."], "caution": "Some of these results are doubtful; see the notes after them.", "structure": {"cell": {"a": 3.98, "c": 19.406}, "sites": [["Li", "3a", 0, 0, 0], ["Lu", "3b", 0, 0, 0.5], ["Se", "6c", 0, 0, 0.2492]], "relaxed_in": "r²SCAN", "starting_structure": "a calculated one, made by putting other elements into a structure from the Materials Project or the Crystallography Open Database and relaxing it with the learned potential PET-OMat"}, "values": {"refractive_index_at_long_wavelengths": 2.46, "electronic_permittivity": 6.06, "refractive_index_at_589_nm": 2.61, "refractive_index_at_589_nm_by_polarisation": {"across c": 2.66, "along c": 2.51}, "birefringence_at_long_wavelengths": 0.109, "birefringence_at_589_nm": 0.148, "abbe_number": null, "onset_of_direct_absorption_at_1_per_μm_eV": 3.88, "onset_above_band_gap_eV": 1.36, "onset_of_direct_absorption_at_10_per_μm_eV": 3.91, "direct_absorption_at_589_nm_per_μm": 0, "efficiency_of_an_ideal_solar_cell_0.5_μm_thick_by_direct_absorption_percent": 0.1}, "ground_state": {"method": "r²SCAN", "program": "dft", "energy_above_hull_meV_per_atom": 0, "magnetic_order": "none"}, "notes_on_the_results": {"notes": ["Every transition is moved up by 0.52 eV, which makes the least direct gap 3.88 eV, as in HSE06. The band gap in HSE06 is 2.52 eV, and without phonons nothing is absorbed between the two.", "The transition across r²SCAN's least direct gap, at a point near k = (0.02, 0.38, 1.13), is allowed: its Kane energy 2|p|²/m is 1.08 eV, as a mean over polarisations (0.86 across c and 1.5 along c).", "Up to 11 eV, the mean ε₂, smoothed by 0.1 eV, has peaks of 14 at 4.2 eV and 11 at 6.7 eV.", "The mean index rises by 0.1229 from 656 to 486 nm, for an Abbe number of 13.1, which doesn't count, since with phonons the crystal would absorb some of that light across its indirect gap.", "Sunlight (AM1.5G) offers 5.9 mA/cm² above the band gap of 2.52 eV, of which a film 500 nm thick on a mirror, with no reflection at its front, absorbs 0.0 by direct transitions. With only the radiative loss of a perfect absorber with that gap, a film's efficiency would be 0.1%. With so indirect a gap a real film also absorbs with a phonon's help, as silicon does, and could be far more efficient.", "Spin–orbit coupling, which is left out, narrows the least direct gap by 0.11 eV, and may move the onsets by as much.", "The remaining notes are on the crystal's structure and ground state.", "Learned potentials relaxed some other structures of this formula and put them higher, and DFT didn't calculate them, so one may still be lower."]}, "run_times": {"this_property": ["HSE06 single point with band energies (4 atoms, 108 k-points, bands at 5 k-points): 11 s on 16 vCPUs (AMD EPYC).", "r²SCAN single point with independent-particle optics (4 atoms, 196 k-points, 53 bands, k·p interpolation between the k-points): 28 s on 4 vCPUs (AMD EPYC).", "r²SCAN single point with independent-particle optics (4 atoms, 196 k-points, 1 k-point for the optics, 14 empty bands): 7 s on 4 vCPUs (AMD EPYC).", "Together these used 5.3 vCPU-minutes."]}}